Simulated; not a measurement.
{"formula": "NaBS2O8", "space_group": "P2/c", "property": "point defect", "of": {"defect": "B vacancy"}, "method": {"name": "HSE06 supercell at one k-point, with the atoms held where r²SCAN left them after a search in PBEsol, and corrected for its size", "program": "VASP 6.6.1, with our DFT code for the band gap and the permittivities, and pydefect 0.10.1 for the correction", "known_error": "This sort of defect wasn't checked systematically, but donors' levels deeper than 0.1 eV were 0.3 eV from measured ones on average, and anion vacancies' 0.5 eV; it binds localised holes less deeply than our study in r²SCAN, by up to 2 eV in the widest gaps."}, "notes": ["Charges from +1 to −3 were calculated, in a supercell of 96 atoms whose images lie 11.0 Å apart. There, at one mean-value k-point, away from Γ, VASP relaxed 41 defect structures with PBEsol, and then, with r²SCAN, the best at each charge that the defect held. A relaxation stops, often at its first step in the second functional, once it is predicted to gain under 4 meV more in the first or 8 meV in the second, and that gain is counted. One that runs out of steps may have up to 50 meV left. The size correction (after Kumagai and Oba) uses a static permittivity of 3.4 to 5.9 by axis.", "Each charge's spin was chosen at a k-point that splits degenerate levels, and in PBEsol unless another came close there, so a higher one may be the true one.", "The remaining notes are on the crystal's structure and ground state.", "The gap in r²SCAN is typically 20 to 30% too narrow, by our tests."], "caution": "Some of these results are doubtful; see the notes after them.", "structure": {"cell": {"a": 5.513, "b": 7.535, "c": 7.77, "beta": 108.78}, "sites": [["Na", "2e", 0, 0.066, 0.25], ["B", "2f", 0.5, 0.5457, 0.25], ["S", "4g", 0.3685, 0.2746, 0.0051], ["O", "4g", 0.1628, 0.1535, 0.9927], ["O", "4g", 0.3224, 0.4422, 0.1038], ["O", "4g", 0.3257, 0.3406, 0.8111], ["O", "4g", 0.3747, 0.2121, 0.4131]], "relaxed_in": "r²SCAN", "starting_structure": "a calculated one from the Materials Project"}, "values": {"host_band_gap_eV": 8.24, "stable_charges": [1, 0, -1, -2, -3], "transition_levels": [{"charges": "+1/0", "above_valence_band_eV": 1.23, "below_conduction_band_eV": 7.01}, {"charges": "0/-1", "above_valence_band_eV": 2.62, "below_conduction_band_eV": 5.63}, {"charges": "-1/-2", "above_valence_band_eV": 3.04, "below_conduction_band_eV": 5.2}, {"charges": "-2/-3", "above_valence_band_eV": 3.65, "below_conduction_band_eV": 4.59}]}, "ground_state": {"method": "r²SCAN", "program": "our DFT code", "energy_above_hull_meV_per_atom": 0, "magnetic_order": "none"}, "notes_on_the_results": {"notes": ["VASP then ran HSE06 on five of the defect's structures and on the perfect cell, with the atoms held. Those are the states that were stable in r²SCAN or might become so, and the hybrid hasn't tested any other charge. The valence-band top is the perfect cell's highest level, moved by r²SCAN's step from its k-point to the true top, and the gap of 8.2 eV is HSE06's by our DFT code.", "As the Fermi level rises through the gap, the defect's charge goes from +1 to 0, then −1, then −2, then −3. (+1/0) lies 1.23 eV above the valence-band top and 7.01 eV below the conduction-band bottom. (0/−1) lies 2.62 eV above the valence-band top and 5.63 eV below the conduction-band bottom. (−1/−2) lies 3.04 eV above the valence-band top and 5.20 eV below the conduction-band bottom. (−2/−3) lies 3.65 eV above the valence-band top and 4.59 eV below the conduction-band bottom.", "Counting from the valence-band top, the study from r²SCAN's energies, in the same gap, has (+1/0) at 1.13 eV; (0/−2) unsettled at 2.37 eV; (−2/−3) at 4.99 eV. That study's energy at a charge of −2 isn't plain r²SCAN's, whose self-interaction tends to spread a carrier. The trapped hole's energy is taken from its orbital, as calculated in the same structure without that carrier.", "At a charge of −3, its 4 nearest O (at first 1.47 Å away) move by 0.3 to 0.7 Å outwards. At a charge of −2, with one unpaired electron and 57% of the atoms' spin on one O, its 4 nearest O (at first 1.47 Å away) move by 0.2 to 0.6 Å outwards. At a charge of −1, with two unpaired electrons and 66% of the atoms' spin on four O, its 4 nearest O (at first 1.47 Å away) move by 0.1 to 0.4 Å outwards. At a charge of 0, with one unpaired electron and 82% of the atoms' spin on four O, its 4 nearest O (at first 1.47 Å away) move by up to 0.4 Å outwards and 0.2 Å inwards, and two O have formed a bond of 1.45 Å. At a charge of +1, with two unpaired electrons and 81% of the atoms' spin on four O, its 4 nearest O (at first 1.47 Å away) move by up to 0.8 Å outwards and 0.6 Å inwards, and two O have formed a bond of 1.47 Å.", "At a charge of +1, HSE06 leaves a force of 1.0 eV/Å, net of any in the perfect cell, on an atom, so that state might gain up to some tenths of an eV by relaxing. With self-interaction taken out, the study in r²SCAN traps a hole 4.99 eV from the valence-band top, at a charge of −2. Methods can differ by half an eV or more on such a carrier, even on one structure.", "At a charge of −1 at least one starting structure didn't settle, or rearranged the whole cell, and is left out. At a charge of −1 or above, the vacancy's holes can bond the anions around it in many ways. So further starting structures brought those anions together, or moved one towards the empty site. The most promising new structures, if any, were also relaxed in r²SCAN, and count where it finds them clearly lower. A still lower one isn't ruled out.", "In the study in r²SCAN, the last hole at a charge of +1 is bound hardly more deeply, if at all, than one that traps itself in the perfect crystal, which gains 1.14 eV with its self-interaction avoided. So it may belong or pass to the host, and that charge may not be stable. HSE06 often makes so wide a gap too narrow, by a few tenths of an eV or, in the widest, by over 2 eV, so levels may lie further from one edge or both than is given, and one just inside the true gap may be missed."]}, "run_times": {"this_property": ["Our DFT code, r²SCAN single point (24 atoms, 36 k-points): 21 s on 4 vCPUs (Intel Xeon).", "Our DFT code, HSE06 single point (24 atoms, 20 k-points): 26 s on 16 vCPUs (AMD EPYC).", "Our DFT code, r²SCAN single point with band energies (24 atoms, 72 k-points, bands at 4 k-points): 4 s on 16 vCPUs (AMD EPYC).", "Our DFT code, r²SCAN DFPT Γ-point phonons, permittivity and Born charges with their ground state (24 atoms, 36 k-points, further k-points of its own for the field's response): 44 s on 16 vCPUs (AMD EPYC).", "pydefect, finite-size charge corrections, 59 runs: 2 to 4 s each on 4 vCPUs, summing to 2.5 min.", "Its runs, timed or not, include those on the perfect crystal, and the semilocal search for the defect's structures."]}}